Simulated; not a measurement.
{"formula": "Hf5PdZn4", "space_group": "P4/mmm", "property": "relaxed structure and formation energy", "method": {"name": "r²SCAN", "program": "dft", "known_error": "On alloys and other crystals with few anions or none in our tests, it missed measured formation enthalpies by 0.05 eV per atom and volumes by 1.5% on average. Its competing phases and elements may have used any of our builds. Put on one zero, their energies agreed within 0.13 meV per atom in nine of ten, but about one magnetic run in fifty ended in another state."}, "notes": ["A learned potential took the relaxation's first steps, and DFT finished it. No distortion of lower symmetry was looked for, except any that an order of spins or orbitals brings, so the crystal may be unstable against one.", "The values with spin–orbit coupling rest on a further run, with no atom moved and the spins started along c. All the others leave it out.", "The hull is built from a list of measured and predicted phases of these elements, in the same method. Most of those were relaxed by a learned potential and then loosely by DFT, which in a few left the potential's cell as it was.", "In our tests the cohesive energies of 22 transition metals missed by 0.4 eV per atom on average, and a compound carries its elements' errors in proportion.", "The states at the Fermi level are averaged over about 0.1 eV.", "A label such as Hf1 counts that element's sites, in the structure's order.", "The formation energy is relative to hcp Hf, fcc Pd (ferromagnetic in r²SCAN, unlike the real metal; the moments lower that metal by about 10 meV per Pd atom) and hcp Zn.", "Our list of phases has no other structure of this formula, so none was compared."], "caution": "Some of these results are doubtful; see the notes after them.", "values": {"formation_energy_eV_per_atom": -0.298, "energy_above_hull_meV_per_atom": 42, "cohesive_energy_eV_per_atom": 4.48, "band_gap_eV": 0.0, "states_at_fermi_level_per_eV_per_atom": 0.43, "unenhanced_sommerfeld_coefficient_mJ_per_K2_per_mol_of_atoms": 1.01, "density_g_per_cm3": 11.79, "volume_Å3_per_atom": 17.74, "magnetic_order": "antiferromagnetic", "kind_of_order_is_decided_in_this_method": false, "net_moment_μB_per_formula_unit": 0.0, "formation_energy_with_spin_orbit_eV_per_atom": -0.3, "band_gap_with_spin_orbit_eV": 0.0, "states_at_fermi_level_with_spin_orbit_per_eV_per_atom": 0.45, "dimensions_of_bonding": 3, "is_polar": false, "nearest_neighbours_Å": {"Hf–Zn": 2.84, "Hf–Pd": 2.86}, "neighbours": {"Hf1": "8 Zn at 2.84 Å and 6 Hf (2 at 3.25 and 4 at 3.30 Å)", "Hf2": "8 Zn at 2.84 Å and 6 Hf (1 at 3.25, 1 at 3.27 and 4 at 3.30 Å)", "Hf3": "4 Zn at 2.85 Å, 4 Pd at 2.86 Å and 6 Hf (1 at 3.27 and 5 at 3.30 Å)", "Pd": "8 Hf at 2.86 Å, 4 Pd at 3.30 Å and 2 Zn at 3.30 Å", "Zn1": "8 Hf at 2.84 Å and 6 Zn (1 at 3.24, 1 at 3.25 and 4 at 3.30 Å)", "Zn2": "8 Hf (4 at 2.84 and 4 at 2.85 Å), 5 Zn (1 at 3.24 and 4 at 3.30 Å) and 1 Pd at 3.30 Å"}, "lowest_mixture_of_other_formulas": [{"formula": "Hf8Pd3Zn", "space_group": "P4/mmm", "share_of_atoms": 0.4, "formation_energy_eV_per_atom": -0.441, "structure_is_by_analogy": true}, {"formula": "HfZn2", "space_group": "Fd-3m", "share_of_atoms": 0.34, "formation_energy_eV_per_atom": -0.288, "structure_is_from": "the Materials Project"}, {"formula": "Hf6Zn7", "space_group": "R-3m", "share_of_atoms": 0.26, "formation_energy_eV_per_atom": -0.256, "structure_is_from": "OQMD"}], "energy_above_that_mixture_meV_per_atom": 42}, "structure": {"cell": {"a": 3.295, "c": 16.341}, "sites": [["Hf", "1a", 0, 0, 0], ["Hf", "2g", 0, 0, 0.1991], ["Hf", "2g", 0, 0, 0.399], ["Pd", "1d", 0.5, 0.5, 0.5], ["Zn", "2h", 0.5, 0.5, 0.0996], ["Zn", "2h", 0.5, 0.5, 0.2981]], "relaxed_in": "r²SCAN", "before_relaxation": {"source": "a calculated one from the Alexandria database", "space_group": "P4/mmm", "cell": {"a": 3.316, "c": 16.449}, "sites": [["Hf", "1a", 0, 0, 0], ["Hf", "2g", 0, 0, 0.1997], ["Hf", "2g", 0, 0, 0.3997], ["Pd", "1d", 0.5, 0.5, 0.5], ["Zn", "2h", 0.5, 0.5, 0.1], ["Zn", "2h", 0.5, 0.5, 0.2987]]}}, "notes_on_the_results": {"notes": ["The magnetic order is undecided, since the lowest states are too close to rank with confidence. DFT often gives a metal weak moments that the real one lacks, so this one's may not be real."]}, "run_times": {"relaxation_and_ground_state": ["The learned potential PET-MAD, first guess at the structure, which DFT may not use (10 atoms): 11 s on 4 vCPUs (AMD EPYC).", "r²SCAN single point, 5 runs (10 atoms): from 12 s (50 k-points, spin-polarised) to 98 s (256 k-points, spin-polarised, light settings) on 4 vCPUs, summing to 3.3 min.", "r²SCAN single point, 11 runs (20 atoms, spin-polarised): from 19 s to 84 s (both of those: 128 k-points, light settings) on 16 vCPUs, summing to 8.3 min.", "r²SCAN relaxation (10 atoms, 256 k-points, spin-polarised, 4 steps): 17 s on 16 vCPUs (Intel Xeon).", "r²SCAN single point with band energies (20 atoms, 242 k-points, bands at 108 k-points, spin-polarised): 65 s on 16 vCPUs (AMD EPYC).", "r²SCAN single point with density of states (20 atoms, 81 k-points, 648-point k-mesh for the density of states, spin-polarised): 54 s on 16 vCPUs (AMD EPYC).", "r²SCAN+SOC single point with density of states (20 atoms, 81 k-points, 648-point k-mesh for the density of states): 4.2 min on 16 vCPUs (AMD EPYC).", "Together these used 4.2 vCPU-hours."]}}